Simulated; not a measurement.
{"material": "amorphous SiO₂/largely crystalline HfO₂ with an oxide layer of 75% Mg and 25% Sc", "family": "dipole layers between amorphous silica and largely crystalline hafnia", "design": {"dopant": "Mg", "codopant": "Sc", "share": 25}, "added_cations_1e14_per_cm2": {"Mg": 5.44, "Sc": 1.81}, "method": "Learned potentials made this structure. NEP89 quenched the two films, and PET-MAD relaxed them, and then, with every mass set to 25 u, melted the middle of the stack at 5000 K, held it at 3200 K for 4.5 ps, cooled it to 1400 K in 9 ps and then to 100 K, and relaxed it. r²SCAN at 500 eV (PAW, Γ point, dipole correction) then relaxed it for up to 12 steps, towards 0.12 eV/Å. Atoms tagged 0 stayed where the potentials put them, and those tagged 2 moved as one body. The undoped stacks' and crystalline oxides' values were calculated beforehand in the DFT code, with the same PAW files. A threshold shift is the vacuum step of a blank, which is the same stack with a layer of HfO₂, less this stack's.", "check_against_measurements": "This method missed its check: for six elements, differences between mean shifts were 0.32 V off, where 0.25 was allowed and predicting no change gives 0.44. That supports a large change's direction, and not its size. The other quantities are unchecked. Measured with Sc alone, in other stacks: −0.05 V for a whole film of its oxide, with fixed charge taken out (Adachi et al., ECS Transactions 11(4), 157, 2007).", "limits": "There is no silicon channel, gate metal or fixed charge, and the layer was put at the interface by hand. The potentials have no explicit long-range electrostatics. PET-MAD's energies favour large dipoles more than r²SCAN's do, so it probably exaggerates differences between layers. The slab's free faces can set its gap. The melt's height is fixed by an assumed volume for each oxide, which the added thickness mostly repeats.", "note": "This is one small glass. Its step scatters from glass to glass by 0.6 to 1.2 V, depending on the layer, so only the mean of many is a prediction. A state's shares are as the DFT code divides it among the atoms, and another division would give other shares.", "zero_of_the_shifts": "The blank only adds HfO₂ to HfO₂, which should shift nothing, yet its vacuum step lies 0.26 ± 0.05 V from that of the stack with no layer, for an unknown cause. So the zero of these shifts is unsure by about that much, and those from the blank were mostly more negative than the measured ones.", "threshold_shift_of_all_cells_V": {"mean": -0.385, "standard_error": 0.079, "cells": 128, "mean_from_the_stack_with_no_layer": -0.121}, "r2SCAN": {"vacuum_step_hafnia_less_silica_eV": -1.422, "slab_gap_eV": 4.268, "highest_filled_state_shares": {"Si": 0.04, "O": 0.95, "Hf": 0.0, "Mg": 0.01, "Sc": 0.0}, "lowest_empty_state_shares": {"Si": 0.02, "O": 0.49, "Hf": 0.46, "Mg": 0.02, "Sc": 0.01}, "threshold_shift_V": -0.194, "largest_force_left_eV_per_angstrom": 1.009, "dopants": {"Mg": {"effective_coordination_number": 4.33, "oxygen_bond_angstrom": 2.011, "share_of_its_oxygens_on_Si": 0.59, "share_of_its_oxygens_on_Hf": 0.5}, "Sc": {"effective_coordination_number": 4.03, "oxygen_bond_angstrom": 2.028, "share_of_its_oxygens_on_Si": 0.33, "share_of_its_oxygens_on_Hf": 0.56}}, "Si_O_Si_bridges": 41, "oxygens_on_one_Si": 14, "O_O_bonds": 0}, "structure_from_the_learned_potentials": {"cell_angstrom": [10.5, 10.5, 28.0], "elements": "Si O Si O O O O O O Si O O O O Si Si O Si O Si O O O O Si O Si Si O O Si O O Si Si Si O O O Si O Si O O O Si Si Si Si O O O O O O O O O O O Si Si O O Si O O Si O O O O Hf O O O O O O O O O O O Hf Hf Hf O Hf O O O O O Hf Hf O O Hf O Hf O O O Hf O O O O Hf Hf O O Hf O O O O Hf Hf O O Hf Hf O O Hf O O Hf O O O Hf Hf O O O Hf O Hf O Hf O O Mg O Mg O Mg O Mg Sc O Mg Sc O Mg O O O", "tags": "11101010110010101110000110000110000010011010110111100110111000100001110011112122211211121222111221212222121122212221211121121112211112211221222211111111111111111", "positions_angstrom": [[7.197, 0.307, 14.092], [0.782, 0.426, 10.345], [2.19, 10.096, 10.81], [9.895, 1.526, 6.096], [10.247, 1.265, 16.794], [2.95, 8.216, 5.374], [5.674, 0.752, 14.45], [3.954, 6.67, 8.799], [9.66, 3.078, 11.841], [8.151, 9.487, 11.445], [7.539, 0.433, 5.327], [5.524, 9.154, 5.299], [0.511, 6.67, 11.889], [8.316, 4.594, 7.739], [6.383, 7.14, 10.637], [4.426, 3.384, 8.622], [2.717, 2.963, 12.617], [7.191, 4.713, 8.893], [1.758, 2.749, 10.3], [0.412, 2.685, 6.639], [1.203, 8.597, 7.285], [1.874, 0.763, 8.263], [1.94, 2.366, 6.222], [6.947, 6.226, 9.421], [8.918, 4.293, 11.089], [10.326, 4.081, 6.074], [7.068, 9.426, 5.769], [8.041, 10.284, 8.369], [0.317, 2.795, 8.268], [3.26, 0.788, 11.146], [0.46, 9.57, 13.08], [9.375, 7.399, 7.319], [2.1, 6.208, 6.868], [9.219, 7.242, 5.702], [4.06, 9.236, 6.028], [2.875, 1.327, 7.073], [9.606, 9.202, 12.15], [3.12, 4.274, 8.293], [8.546, 5.795, 5.377], [0.202, 2.698, 16.072], [5.457, 8.329, 9.999], [1.636, 7.568, 6.095], [5.776, 6.364, 11.892], [5.764, 4.244, 8.268], [7.666, 3.798, 10.158], [3.126, 2.42, 11.139], [8.265, 1.59, 6.204], [4.137, 8.269, 9.056], [0.347, 6.479, 10.331], [4.353, 3.027, 10.244], [7.926, 10.195, 9.992], [0.289, 7.352, 5.169], [3.415, 0.221, 6.03], [9.72, 5.306, 10.114], [2.907, 9.035, 9.807], [9.588, 9.929, 8.033], [8.144, 7.172, 14.12], [7.883, 1.79, 14.216], [7.734, 7.916, 11.241], [7.849, 1.303, 7.783], [10.303, 8.498, 8.083], [2.657, 5.803, 8.343], [1.615, 5.948, 9.52], [7.112, 9.356, 7.401], [8.732, 4.411, 6.196], [4.313, 8.902, 7.58], [8.168, 8.371, 5.168], [1.039, 1.709, 9.29], [1.77, 9.274, 12.137], [10.425, 7.902, 9.586], [4.19, 2.051, 7.719], [7.878, 3.098, 5.703], [6.088, 2.608, 15.154], [7.845, 9.846, 15.253], [0.545, 6.044, 19.206], [7.608, 8.478, 18.9], [0.67, 4.272, 22.831], [3.208, 5.794, 15.003], [4.172, 4.272, 22.832], [0.672, 9.521, 22.832], [9.424, 1.863, 20.822], [4.203, 0.919, 19.247], [2.548, 0.49, 17.247], [7.672, 9.52, 22.831], [7.445, 9.816, 17.362], [4.049, 4.851, 16.895], [5.833, 7.241, 18.66], [4.173, 9.521, 22.832], [2.349, 7.243, 18.725], [5.923, 9.838, 21.012], [5.92, 1.865, 20.822], [9.423, 9.838, 21.011], [6.578, 3.057, 16.995], [9.434, 9.016, 17.136], [4.165, 9.644, 16.894], [2.421, 8.37, 22.402], [4.169, 7.081, 22.769], [4.049, 8.471, 18.571], [9.423, 3.121, 22.404], [5.982, 8.509, 17.003], [4.172, 5.706, 21.302], [7.674, 4.272, 22.832], [7.674, 7.079, 22.772], [4.174, 1.831, 22.779], [9.408, 7.423, 18.722], [2.422, 4.59, 21.013], [4.186, 5.998, 19.147], [0.67, 8.535, 18.995], [9.423, 4.585, 21.009], [5.922, 3.121, 22.405], [9.423, 8.37, 22.403], [5.749, 0.575, 17.173], [0.672, 7.079, 22.776], [4.174, 0.459, 21.306], [2.416, 7.116, 20.818], [4.109, 3.245, 18.203], [0.673, 1.83, 22.778], [2.333, 5.757, 17.378], [7.783, 4.758, 17.513], [0.763, 9.939, 17.534], [2.424, 1.868, 20.824], [0.775, 3.181, 19.035], [9.55, 2.206, 18.759], [2.422, 3.123, 22.407], [4.324, 3.483, 15.357], [0.068, 3.131, 14.526], [2.49, 2.031, 18.627], [5.924, 4.588, 21.014], [5.923, 7.114, 20.82], [5.903, 1.994, 18.667], [7.618, 5.972, 19.146], [0.638, 0.665, 19.155], [7.751, 0.762, 18.894], [7.674, 0.456, 21.305], [0.672, 5.708, 21.302], [1.681, 3.153, 16.602], [5.898, 5.723, 17.15], [7.672, 1.829, 22.774], [0.674, 0.458, 21.305], [9.187, 6.248, 17.095], [7.674, 5.705, 21.303], [9.426, 7.114, 20.82], [5.922, 8.371, 22.402], [2.423, 9.842, 21.015], [0.44, 0.564, 13.554], [0.686, 2.263, 12.759], [0.452, 8.464, 14.317], [0.721, 4.726, 17.785], [7.281, 10.231, 12.57], [9.277, 7.057, 12.553], [7.107, 4.256, 14.602], [9.154, 8.246, 15.307], [2.405, 7.633, 15.028], [3.863, 8.849, 15.152], [2.86, 4.038, 14.221], [6.823, 5.938, 13.544], [2.018, 8.412, 16.892], [8.762, 3.452, 13.675], [7.885, 3.356, 18.996], [8.386, 5.158, 12.394], [9.603, 3.621, 16.993]]}, "structure_after_r2SCAN": {"cell_angstrom": [10.5, 10.5, 28.0], "elements": "Si O Si O O O O O O Si O O O O Si Si O Si O Si O O O O Si O Si Si O O Si O O Si Si Si O O O Si O Si O O O Si Si Si Si O O O O O O O O O O O Si Si O O Si O O Si O O O O Hf O O O O O O O O O O O Hf Hf Hf O Hf O O O O O Hf Hf O O Hf O Hf O O O Hf O O O O Hf Hf O O Hf O O O O Hf Hf O O Hf Hf O O Hf O O Hf O O O Hf Hf O O O Hf O Hf O Hf O O Mg O Mg O Mg O Mg Sc O Mg Sc O Mg O O O", "tags": "11101010110010101110000110000110000010011010110111100110111000100001110011112122211211121222111221212222121122212221211121121112211112211221222211111111111111111", "positions_angstrom": [[6.931, 0.544, 13.889], [0.752, 0.451, 10.322], [2.159, 10.117, 10.78], [9.895, 1.526, 6.096], [10.238, 2.008, 16.492], [2.95, 8.216, 5.374], [5.431, 0.867, 14.516], [3.954, 6.67, 8.799], [9.605, 3.158, 11.678], [8.018, 9.576, 11.422], [7.539, 0.433, 5.327], [5.524, 9.154, 5.299], [0.487, 6.694, 11.873], [8.316, 4.594, 7.739], [6.374, 7.194, 10.561], [4.426, 3.384, 8.622], [2.711, 3.016, 12.563], [7.164, 4.783, 8.851], [1.756, 2.75, 10.289], [0.412, 2.685, 6.639], [1.203, 8.597, 7.285], [1.874, 0.763, 8.263], [1.94, 2.366, 6.222], [6.934, 6.322, 9.311], [8.88, 4.409, 10.998], [10.326, 4.081, 6.074], [7.068, 9.426, 5.769], [8.041, 10.284, 8.369], [0.317, 2.795, 8.268], [3.242, 0.795, 11.124], [0.378, 9.739, 13.021], [9.375, 7.399, 7.319], [2.1, 6.208, 6.868], [9.219, 7.242, 5.702], [4.06, 9.236, 6.028], [2.875, 1.327, 7.073], [9.481, 9.4, 12.139], [3.12, 4.274, 8.293], [8.546, 5.795, 5.377], [0.224, 3.398, 15.729], [5.43, 8.391, 9.98], [1.636, 7.568, 6.095], [5.763, 6.375, 11.783], [5.764, 4.244, 8.268], [7.591, 3.912, 10.145], [3.137, 2.431, 11.122], [8.265, 1.59, 6.204], [4.11, 8.277, 9.051], [0.35, 6.523, 10.311], [4.369, 3.021, 10.234], [7.861, 10.272, 9.969], [0.289, 7.352, 5.169], [3.415, 0.221, 6.03], [9.678, 5.418, 10.026], [2.87, 9.031, 9.801], [9.588, 9.929, 8.033], [8.029, 7.434, 13.977], [7.455, 2.116, 13.753], [7.71, 7.986, 11.178], [7.849, 1.303, 7.783], [10.303, 8.498, 8.083], [2.657, 5.803, 8.343], [1.614, 5.954, 9.521], [7.112, 9.356, 7.401], [8.732, 4.411, 6.196], [4.313, 8.902, 7.58], [8.168, 8.371, 5.168], [1.034, 1.716, 9.275], [1.682, 9.339, 12.11], [10.453, 7.958, 9.594], [4.19, 2.051, 7.719], [7.878, 3.098, 5.703], [6.057, 2.925, 15.122], [7.88, 10.314, 14.996], [0.63, 6.758, 18.752], [7.674, 9.177, 18.564], [0.741, 5.022, 22.432], [3.371, 6.051, 14.585], [4.243, 5.022, 22.432], [0.742, 10.271, 22.433], [9.494, 2.612, 20.423], [4.303, 1.664, 18.856], [2.652, 1.201, 16.783], [7.743, 10.27, 22.432], [7.583, 10.562, 17.113], [4.225, 5.441, 16.439], [5.877, 7.984, 18.228], [4.244, 10.27, 22.432], [2.467, 8.024, 18.308], [5.994, 10.588, 20.613], [5.991, 2.615, 20.423], [9.494, 10.587, 20.612], [6.149, 4.123, 16.812], [9.506, 9.756, 16.851], [4.203, 10.23, 16.206], [2.492, 9.12, 22.003], [4.24, 7.83, 22.37], [4.112, 9.222, 18.076], [9.494, 3.871, 22.005], [6.049, 9.385, 16.677], [4.243, 6.455, 20.902], [7.745, 5.021, 22.433], [7.745, 7.829, 22.373], [4.244, 2.581, 22.379], [9.496, 8.143, 18.338], [2.493, 5.34, 20.614], [4.249, 6.758, 18.76], [0.772, 9.265, 18.618], [9.494, 5.335, 20.61], [5.993, 3.87, 22.006], [9.494, 9.12, 22.004], [6.027, 1.535, 16.823], [0.743, 7.829, 22.377], [4.244, 1.208, 20.907], [2.487, 7.866, 20.419], [3.956, 4.038, 17.923], [0.744, 2.58, 22.378], [2.479, 6.635, 16.799], [7.791, 5.485, 16.978], [0.841, 10.652, 17.135], [2.495, 2.618, 20.424], [0.875, 3.899, 18.597], [9.64, 2.958, 18.39], [2.493, 3.872, 22.007], [4.379, 3.822, 15.011], [0.041, 3.51, 14.152], [2.566, 2.666, 18.256], [5.994, 5.338, 20.614], [5.994, 7.863, 20.421], [5.952, 2.831, 18.363], [7.656, 6.649, 18.7], [0.722, 1.382, 18.764], [7.821, 1.488, 18.65], [7.744, 1.205, 20.905], [0.743, 6.457, 20.903], [1.739, 3.893, 16.072], [5.926, 6.605, 16.61], [7.743, 2.579, 22.375], [0.745, 1.208, 20.906], [9.13, 7.097, 16.624], [7.745, 6.454, 20.903], [9.496, 7.863, 20.421], [5.993, 9.12, 22.002], [2.494, 10.592, 20.615], [0.434, 0.746, 13.474], [0.671, 2.411, 12.555], [0.344, 8.614, 14.219], [0.946, 5.429, 17.37], [7.0, 10.292, 12.448], [9.285, 7.209, 12.52], [7.332, 4.571, 14.725], [9.036, 8.55, 15.181], [2.38, 7.806, 14.908], [3.962, 8.897, 14.808], [2.748, 4.243, 14.076], [6.796, 6.114, 13.465], [2.094, 9.205, 16.496], [8.694, 3.628, 13.486], [7.931, 4.03, 18.434], [8.364, 5.285, 12.312], [9.732, 4.444, 16.584]]}, "run_times": ["melt and quench of 2 cells with the learned potential PET-MAD, 64 runs (161 atoms): 1,972 to 5,791 s each on 4 vCPUs (AMD EPYC, Intel Xeon).", "r²SCAN relaxation, 128 runs (161 atoms): 85 to 767 s each on 16 vCPUs (AMD EPYC, Intel Xeon).", "HSE06 single point, 4 runs (161 atoms): 411 to 1,130 s each on 16 vCPUs (AMD EPYC, Intel Xeon)."]}